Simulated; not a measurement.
{"material": "amorphous SiO₂/largely crystalline HfO₂ with an oxide layer of 50% Ba and 50% Sr", "family": "dipole layers between amorphous silica and largely crystalline hafnia", "design": {"dopant": "Ba", "codopant": "Sr", "share": 50}, "added_cations_1e14_per_cm2": {"Ba": 3.63, "Sr": 3.63}, "method": "Learned potentials made this structure. NEP89 quenched the two films, and PET-MAD relaxed them, and then, with every mass set to 25 u, melted the middle of the stack at 5000 K, held it at 3200 K for 4.5 ps, cooled it to 1400 K in 9 ps and then to 100 K, and relaxed it. r²SCAN at 500 eV (PAW, Γ point, dipole correction) then relaxed it for up to 12 steps, towards 0.12 eV/Å. Atoms tagged 0 stayed where the potentials put them, and those tagged 2 moved as one body. The undoped stacks' and crystalline oxides' values were calculated beforehand in the DFT code, with the same PAW files. A threshold shift is the vacuum step of a blank, which is the same stack with a layer of HfO₂, less this stack's.", "check_against_measurements": "This method missed its check: for six elements, differences between mean shifts were 0.32 V off, where 0.25 was allowed and predicting no change gives 0.44. That supports a large change's direction, and not its size. The other quantities are unchecked. No measured shift was compared for Ba. Measured with Sr alone, in other stacks: the most negative of five caps of unknown dose (Kirsch et al., Applied Physics Letters, 2008), whose shifts were 0.25 to 0.6 V in size (Sivasubramani et al., VLSI Symposium 2007).", "limits": "There is no silicon channel, gate metal or fixed charge, and the layer was put at the interface by hand. The potentials have no explicit long-range electrostatics. PET-MAD's energies favour large dipoles more than r²SCAN's do, so it probably exaggerates differences between layers. The slab's free faces can set its gap. The melt's height is fixed by an assumed volume for each oxide, which the added thickness mostly repeats.", "note": "This is one small glass. Its step scatters from glass to glass by 0.6 to 1.2 V, depending on the layer, so only the mean of many is a prediction. A state's shares are as the DFT code divides it among the atoms, and another division would give other shares.", "zero_of_the_shifts": "The blank only adds HfO₂ to HfO₂, which should shift nothing, yet its vacuum step lies 0.26 ± 0.05 V from that of the stack with no layer, for an unknown cause. So the zero of these shifts is unsure by about that much, and those from the blank were mostly more negative than the measured ones.", "threshold_shift_of_all_cells_V": {"mean": -1.174, "standard_error": 0.09, "cells": 127, "mean_from_the_stack_with_no_layer": -0.912}, "r2SCAN": {"vacuum_step_hafnia_less_silica_eV": -0.78, "slab_gap_eV": 4.108, "highest_filled_state_shares": {"O": 0.94, "Si": 0.0, "Hf": 0.04, "Sr": 0.01, "Ba": 0.01}, "lowest_empty_state_shares": {"O": 0.56, "Si": 0.03, "Hf": 0.12, "Sr": 0.16, "Ba": 0.13}, "threshold_shift_V": -0.865, "largest_force_left_eV_per_angstrom": 0.092, "dopants": {"Ba": {"effective_coordination_number": 5.67, "oxygen_bond_angstrom": 2.691, "share_of_its_oxygens_on_Si": 0.57, "share_of_its_oxygens_on_Hf": 0.52}, "Sr": {"effective_coordination_number": 4.93, "oxygen_bond_angstrom": 2.512, "share_of_its_oxygens_on_Si": 0.6, "share_of_its_oxygens_on_Hf": 0.6}}, "Si_O_Si_bridges": 42, "oxygens_on_one_Si": 12, "O_O_bonds": 0}, "structure_from_the_learned_potentials": {"cell_angstrom": [10.5, 10.5, 29.0], "elements": "O O O O O O Si Si Si O O O Si O Si Si Si Si O O O O O Si O O O Si O O Si O O O Si O O O Si O O Si O O O O O Si Si O Si O O O O O Si O O Si O Si O Si Si Si O O Si O O O O Hf Hf O Hf Hf O O Hf O O O Hf O O O O O O O Hf O Hf O O O O O Hf Hf O O O Hf Hf Hf O Hf O Hf O O O Hf O Hf O O O O O Hf O O O O O Hf O O Hf O Hf O O O Hf O O Hf Hf O O O Sr O O O Ba O O Sr Ba O Ba Sr Sr Ba", "tags": "1100110000001101000110000111010110110110110000010000101110000101010101111222211212222121212221212122212221121111211212122121111222121111111122121111111111111111", "positions_angstrom": [[0.951, 5.285, 15.009], [3.321, 4.919, 10.38], [2.245, 6.961, 5.798], [9.739, 0.756, 5.012], [0.077, 1.494, 10.492], [7.123, 10.137, 9.923], [4.377, 3.445, 6.579], [8.325, 4.834, 6.36], [2.793, 5.748, 6.726], [3.972, 4.904, 5.947], [1.731, 2.239, 8.65], [9.006, 8.667, 5.339], [5.014, 7.032, 14.552], [1.066, 10.087, 12.159], [6.05, 4.673, 8.588], [5.412, 4.128, 13.401], [5.438, 9.182, 6.416], [8.047, 7.608, 6.136], [8.058, 1.578, 6.782], [10.262, 5.904, 12.308], [3.614, 7.452, 10.619], [2.16, 9.079, 7.549], [0.265, 2.458, 6.588], [9.608, 6.411, 8.371], [4.755, 3.789, 8.14], [6.913, 3.883, 9.71], [6.624, 10.165, 12.548], [0.07, 10.429, 10.958], [3.973, 8.956, 5.74], [8.931, 3.865, 11.423], [6.451, 1.424, 6.66], [7.272, 1.899, 11.426], [2.129, 4.55, 12.796], [10.213, 9.863, 7.219], [9.963, 5.048, 11.016], [0.595, 4.161, 10.205], [1.187, 9.284, 5.141], [5.497, 6.018, 9.347], [3.064, 3.944, 11.633], [9.506, 5.06, 7.472], [9.322, 6.061, 9.903], [1.537, 3.958, 14.285], [5.422, 9.258, 8.059], [1.712, 4.614, 7.198], [3.032, 2.526, 6.466], [6.487, 8.022, 6.009], [5.645, 2.652, 5.948], [3.854, 6.28, 9.585], [9.346, 2.083, 5.922], [3.34, 6.514, 8.039], [2.411, 8.58, 6.013], [6.914, 4.845, 7.207], [5.823, 3.213, 14.63], [8.411, 7.38, 7.745], [0.416, 9.474, 9.683], [9.067, 10.316, 11.603], [1.122, 2.629, 10.085], [0.404, 7.352, 8.142], [8.251, 6.157, 5.423], [1.647, 2.975, 7.22], [6.047, 0.08, 5.856], [7.516, 0.279, 11.38], [5.942, 1.275, 8.193], [7.396, 3.486, 11.189], [10.173, 9.781, 5.598], [5.699, 10.459, 9.113], [8.738, 3.546, 5.438], [4.614, 10.423, 10.246], [0.667, 8.96, 8.162], [6.632, 7.145, 14.761], [2.386, 2.556, 11.112], [4.397, 3.363, 12.352], [2.879, 3.495, 15.085], [2.158, 4.449, 22.456], [9.155, 4.443, 22.462], [0.406, 0.308, 22.165], [0.411, 7.033, 23.558], [7.375, 8.108, 19.926], [5.658, 9.436, 20.28], [7.409, 5.558, 22.177], [9.0, 5.403, 18.275], [7.409, 0.309, 22.171], [5.66, 5.889, 23.989], [0.39, 3.03, 21.973], [3.907, 1.78, 23.557], [9.182, 9.375, 20.357], [2.156, 0.64, 23.974], [4.469, 8.292, 13.651], [5.655, 3.077, 23.942], [2.204, 9.443, 20.388], [2.166, 8.333, 23.921], [3.925, 8.282, 21.969], [0.402, 1.781, 23.556], [2.712, 0.59, 16.728], [3.916, 7.035, 23.557], [4.19, 0.616, 14.722], [9.162, 8.33, 23.934], [7.336, 9.062, 18.163], [2.162, 5.893, 23.98], [2.15, 3.08, 23.924], [5.661, 9.695, 22.453], [0.34, 3.283, 19.825], [9.158, 0.635, 23.982], [3.911, 0.309, 22.163], [5.666, 8.331, 23.932], [7.497, 2.974, 19.817], [3.654, 9.37, 15.685], [5.661, 4.444, 22.465], [3.869, 9.138, 18.156], [5.633, 10.49, 18.302], [2.224, 4.05, 20.337], [3.977, 7.947, 19.85], [5.653, 0.634, 23.98], [9.294, 2.031, 19.912], [3.659, 3.492, 17.781], [7.405, 1.781, 23.564], [6.907, 1.205, 19.2], [9.157, 9.694, 22.455], [5.77, 9.413, 16.243], [9.164, 5.887, 23.986], [3.915, 3.03, 21.976], [1.945, 9.092, 14.814], [3.913, 5.557, 22.172], [0.452, 8.15, 19.843], [9.161, 7.039, 19.469], [5.625, 3.882, 20.27], [6.7, 4.384, 12.38], [9.149, 3.078, 23.94], [7.403, 3.028, 21.979], [2.159, 9.699, 22.449], [0.708, 9.308, 18.27], [0.408, 5.556, 22.171], [3.922, 2.169, 16.18], [4.034, 1.099, 19.286], [2.286, 0.096, 18.674], [9.098, 4.485, 20.318], [0.241, 4.518, 18.152], [4.812, 5.624, 13.692], [3.897, 3.064, 19.717], [8.611, 9.779, 15.508], [0.405, 8.28, 21.972], [7.414, 7.035, 23.564], [7.51, 8.324, 16.205], [7.415, 8.279, 21.974], [0.467, 2.763, 14.134], [2.196, 7.024, 19.411], [2.377, 5.511, 17.083], [4.038, 7.135, 15.849], [1.261, 1.728, 18.969], [5.706, 6.96, 19.622], [8.916, 5.007, 14.421], [7.723, 3.948, 18.081], [8.587, 6.612, 16.699], [5.722, 8.18, 11.418], [3.551, 0.486, 12.299], [5.606, 1.464, 16.936], [9.242, 0.417, 18.134], [0.275, 0.241, 14.403], [6.614, 0.792, 14.746], [1.88, 7.33, 12.879]]}, "structure_after_r2SCAN": {"cell_angstrom": [10.5, 10.5, 29.0], "elements": "O O O O O O Si Si Si O O O Si O Si Si Si Si O O O O O Si O O O Si O O Si O O O Si O O O Si O O Si O O O O O Si Si O Si O O O O O Si O O Si O Si O Si Si Si O O Si O O O O Hf Hf O Hf Hf O O Hf O O O Hf O O O O O O O Hf O Hf O O O O O Hf Hf O O O Hf Hf Hf O Hf O Hf O O O Hf O Hf O O O O O Hf O O O O O Hf O O Hf O Hf O O O Hf O O Hf Hf O O O Sr O O O Ba O O Sr Ba O Ba Sr Sr Ba", "tags": "1100110000001101000110000111010110110110110000010000101110000101010101111222211212222121212221212122212221121111211212122121111222121111111122121111111111111111", "positions_angstrom": [[1.292, 5.37, 14.996], [3.407, 4.916, 10.357], [2.245, 6.961, 5.798], [9.739, 0.756, 5.012], [0.174, 1.51, 10.559], [7.232, 10.136, 9.797], [4.377, 3.445, 6.579], [8.325, 4.834, 6.36], [2.793, 5.748, 6.726], [3.972, 4.904, 5.947], [1.731, 2.239, 8.65], [9.006, 8.667, 5.339], [5.369, 7.026, 14.494], [1.165, 10.074, 12.165], [6.05, 4.673, 8.588], [5.561, 4.102, 13.366], [5.438, 9.182, 6.416], [8.047, 7.608, 6.136], [8.058, 1.578, 6.782], [10.421, 5.912, 12.278], [3.678, 7.462, 10.613], [2.16, 9.079, 7.549], [0.265, 2.458, 6.588], [9.608, 6.411, 8.371], [4.755, 3.789, 8.14], [6.915, 3.905, 9.731], [6.738, 10.115, 12.418], [0.174, 10.425, 10.968], [3.973, 8.956, 5.74], [9.052, 3.864, 11.343], [6.451, 1.424, 6.66], [7.426, 1.868, 11.349], [2.297, 4.516, 12.793], [10.213, 9.863, 7.219], [10.08, 5.066, 10.994], [0.713, 4.182, 10.188], [1.187, 9.284, 5.141], [5.527, 6.045, 9.302], [3.198, 3.928, 11.606], [9.506, 5.06, 7.472], [9.369, 6.066, 9.907], [1.746, 3.974, 14.312], [5.422, 9.258, 8.059], [1.712, 4.614, 7.198], [3.032, 2.526, 6.466], [6.487, 8.022, 6.009], [5.645, 2.652, 5.948], [3.887, 6.294, 9.573], [9.346, 2.083, 5.922], [3.34, 6.514, 8.039], [2.411, 8.58, 6.013], [6.914, 4.845, 7.207], [5.899, 3.175, 14.616], [8.411, 7.38, 7.745], [0.495, 9.501, 9.669], [9.155, 10.255, 11.513], [1.209, 2.637, 10.112], [0.404, 7.352, 8.142], [8.251, 6.157, 5.423], [1.647, 2.975, 7.22], [6.047, 0.08, 5.856], [7.629, 0.243, 11.267], [5.942, 1.275, 8.193], [7.522, 3.462, 11.156], [10.173, 9.781, 5.598], [5.756, 10.45, 9.099], [8.738, 3.546, 5.438], [4.728, 10.398, 10.272], [0.667, 8.96, 8.162], [6.99, 7.043, 14.72], [2.513, 2.546, 11.085], [4.563, 3.372, 12.286], [3.062, 3.379, 15.057], [2.798, 4.505, 22.301], [9.795, 4.499, 22.307], [1.046, 0.364, 22.009], [1.052, 7.089, 23.402], [7.999, 8.185, 19.768], [6.288, 9.504, 20.132], [8.049, 5.614, 22.022], [9.608, 5.455, 18.15], [8.049, 0.365, 22.016], [6.301, 5.945, 23.833], [1.031, 3.086, 21.818], [4.548, 1.836, 23.402], [9.808, 9.449, 20.191], [2.796, 0.696, 23.819], [4.848, 8.234, 13.54], [6.295, 3.133, 23.787], [2.828, 9.502, 20.241], [2.806, 8.389, 23.765], [4.565, 8.338, 21.814], [1.042, 1.837, 23.401], [3.289, 0.644, 16.623], [4.556, 7.091, 23.402], [4.684, 0.62, 14.589], [9.802, 8.386, 23.779], [7.912, 9.134, 17.987], [2.802, 5.949, 23.825], [2.79, 3.136, 23.768], [6.302, 9.751, 22.298], [0.965, 3.342, 19.68], [9.798, 0.691, 23.827], [4.551, 0.365, 22.007], [6.306, 8.387, 23.777], [8.121, 3.033, 19.664], [4.125, 9.441, 15.618], [6.301, 4.5, 22.31], [4.463, 9.221, 18.04], [6.221, 10.558, 18.162], [2.859, 4.111, 20.171], [4.598, 8.012, 19.707], [6.293, 0.69, 23.825], [9.91, 2.096, 19.764], [4.313, 3.571, 17.621], [8.045, 1.837, 23.409], [7.506, 1.286, 19.029], [9.797, 9.75, 22.3], [6.253, 9.407, 16.074], [9.804, 5.943, 23.831], [4.556, 3.086, 21.821], [2.43, 9.231, 14.677], [4.553, 5.613, 22.017], [1.081, 8.213, 19.693], [9.789, 7.118, 19.308], [6.264, 3.964, 20.115], [6.901, 4.282, 12.434], [9.789, 3.134, 23.785], [8.044, 3.084, 21.824], [2.8, 9.755, 22.294], [1.334, 9.375, 18.121], [1.048, 5.612, 22.016], [4.487, 2.263, 16.009], [4.641, 1.184, 19.165], [2.893, 0.186, 18.557], [9.712, 4.558, 20.158], [0.846, 4.583, 18.017], [5.025, 5.598, 13.7], [4.54, 3.149, 19.564], [9.056, 9.742, 15.309], [1.046, 8.336, 21.816], [8.054, 7.091, 23.409], [7.965, 8.32, 16.07], [8.055, 8.335, 21.819], [0.559, 2.881, 14.192], [2.818, 7.086, 19.274], [2.905, 5.526, 16.996], [4.425, 7.201, 15.805], [1.845, 1.806, 18.783], [6.336, 7.042, 19.452], [9.175, 5.042, 14.418], [8.35, 3.988, 17.908], [9.075, 6.655, 16.589], [5.862, 8.145, 11.286], [3.68, 0.441, 12.333], [6.162, 1.467, 16.755], [9.842, 0.472, 17.992], [0.672, 0.297, 14.443], [7.062, 0.737, 14.554], [2.113, 7.305, 12.952]]}, "run_times": ["melt and quench of 2 cells with the learned potential PET-MAD, 64 runs (160 atoms): 2,020 to 5,320 s each on 4 vCPUs (AMD EPYC, Intel Xeon).", "r²SCAN relaxation, 127 runs (160 atoms): 115 to 1,219 s each on 16 vCPUs (AMD EPYC, Intel Xeon).", "HSE06 single point, 4 runs (160 atoms): 393 to 486 s each on 16 vCPUs (AMD EPYC)."]}